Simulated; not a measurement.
{"formula": "WRu7", "space_group": "P-6m2", "property": "lattice thermal conductivity", "of": {"temperature_K": 300}, "method": {"name": "the phonons' Boltzmann equation with three-phonon, four-phonon and isotope scattering but none by electrons, and wave-like tunnelling between branches, on forces from r²SCAN", "program": "The DFT code, phono3py 4.13 and FourPhonon 1.3, with our own scripts for the force constants", "known_error": "In our test on six metals, against the lattice's part in published calculations that have the electrons' scattering, three came within 15% and three were about 2 to 4 times too high, and four carbides and nitrides that we checked for their high values were 4 to 9 times too high."}, "notes": ["The conductivity is the ordered model's. Scattering by disorder is left out, so the disordered alloy's may be several times lower, above all where it mixes unlike masses.", "The conductivity is a mean over directions, for the perfect lattice as it is at 0 K, whether or not that survives to this temperature.", "The force constants were fitted to the forces in 108 randomly displaced supercells, without the long-range forces of Born charges, which need a gap.", "In r²SCAN the crystal has no gap, or one of under 0.1 eV. Heat that electrons carry, which is most of a good metal's, is left out, and so is their scattering of phonons. In our test, InAs, InSb and black phosphorus, whose calculated gaps are under 0.1 eV, came within 13% of their measured conductivities. Cu, TiC and θ-TaN came within 15% of the lattice's part in published calculations that have that scattering, but W was 4 times as high. Al was about 2 to 3.5 times as high as published even without it. TiN, HfN, TaC and NbC, which were checked for their high values, were 4 to 9 times as high as published lattice parts.", "The strongest bonds set the cubic forces' share, which says little of a loosely held atom.", "The carriers' medians are weighted by the heat that each mode carries, and that of the free path needn't be the product of the other two. These medians follow whichever modes still carry the heat, so more scattering can raise them.", "Branches are counted from the lowest at each wavevector.", "The phonons' mesh has 1,573 wavevectors, and a listed mode's share of the heat is that of all its equivalent wavevectors together. The modes nearest Γ also stand for the longer waves that the mesh misses, so their shares, and those of the lowest frequencies, depend on the mesh.", "Tunnelling between branches is in the conductivity, and is left out of the shares of the heat and of the medians. Tunnelling isn't calculated again for any figure in grains, with one isotope or without four-phonon scattering.", "The grains' walls are taken to scatter every phonon.", "The heat capacity and the diffusivity too are the vibrations' alone.", "The supercells' electrons are smeared by 0.2 eV, which weakens any anomaly that comes from the Fermi surface.", "Wavevectors q are in the reciprocal axes of the conventional cell.", "The values leave out spin–orbit coupling."], "caution": "Some of these results are doubtful; see the notes after them.", "values": {"conductivity_W_per_m_K": 19, "conductivity_by_axis_W_per_m_K": {"a": 18, "b": 18, "c": 21}, "isotopically_pure_conductivity_W_per_m_K": 25, "conductivity_in_100_nm_grains_W_per_m_K": 13, "lattice_thermal_diffusivity_mm2_per_s": 6.7, "isochoric_heat_capacity_MJ_per_m3_K": 2.8, "heat_carriers": {"median_free_path_nm": 30, "median_speed_km_per_s": 2.3, "median_lifetime_ps": 15, "percent_of_heat_capacity_that_carries_half_the_heat": 5.2}, "frequency_below_which_heat_is_carried_cm-1": {"50%": 135, "90%": 203}, "percent_of_heat_by_frequency_cm-1": {"0 to 50": 11, "50 to 75": 9, "75 to 100": 11, "100 to 125": 15, "125 to 150": 12, "150 to 175": 18, "175 to 200": 13, "200 to 225": 9, "over 225": 2}, "percent_of_heat_by_branch": {"1": 14, "2": 16, "3": 19, "4": 2, "5": 4, "6": 4, "7 to 24": 41}, "modes_that_carry_the_most_heat": [{"branch": 3, "at": "q = (1/11, 0, 0)", "equivalent_wavevectors": 6, "frequency_cm-1": 42, "speed_km_per_s": 6.4, "lifetime_ps": 51, "percent_of_heat": 3.0}, {"branch": 3, "at": "q = (1/11, 0, 1/13)", "equivalent_wavevectors": 12, "frequency_cm-1": 57, "speed_km_per_s": 6.4, "lifetime_ps": 27, "percent_of_heat": 2.6}, {"branch": 3, "at": "q = (2/11, 1/11, 1/13)", "equivalent_wavevectors": 24, "frequency_cm-1": 111, "speed_km_per_s": 5.1, "lifetime_ps": 17, "percent_of_heat": 1.5}, {"branch": 2, "at": "q = (1/11, 0, 1/13)", "equivalent_wavevectors": 12, "frequency_cm-1": 34, "speed_km_per_s": 3.8, "lifetime_ps": 37, "percent_of_heat": 1.3}, {"branch": 3, "at": "q = (1/11, 1/11, 1/13)", "equivalent_wavevectors": 12, "frequency_cm-1": 81, "speed_km_per_s": 6.0, "lifetime_ps": 16, "percent_of_heat": 1.1}, {"branch": 3, "at": "q = (0, 0, 1/13)", "equivalent_wavevectors": 2, "frequency_cm-1": 41, "speed_km_per_s": 6.8, "lifetime_ps": 50, "percent_of_heat": 1.1}, {"branch": 3, "at": "q = (1/11, 0, 2/13)", "equivalent_wavevectors": 12, "frequency_cm-1": 88, "speed_km_per_s": 5.9, "lifetime_ps": 17, "percent_of_heat": 1.1}, {"branch": 1, "at": "q = (1/11, 0, 1/13)", "equivalent_wavevectors": 12, "frequency_cm-1": 32, "speed_km_per_s": 3.6, "lifetime_ps": 33, "percent_of_heat": 1.0}], "heat_capacity_weighted_anharmonic_linewidth_percent_of_frequency": 0.23, "cubic_forces_at_classical_thermal_displacements_percent_of_harmonic": 12, "four_phonon_percent_of_heat_carrying_phonons_scattering": 11, "tunnelling_percent_of_conductivity": 1}, "structure": {"cell": {"a": 5.44, "c": 4.299}, "sites": [["W", "1a", 0, 0, 0], ["Ru", "1d", "1/3", "2/3", 0.5], ["Ru", "3j", 0.4966, 0.5034, 0], ["Ru", "3k", 0.8309, 0.1691, 0.5]], "relaxed_in": "r²SCAN", "starting_structure": "an ordered model of a disordered alloy, made by putting other elements into a structure from the Materials Project or the Crystallography Open Database and relaxing it with the learned potential PET-OMat"}, "ground_state": {"method": "r²SCAN", "program": "dft", "energy_above_hull_meV_per_atom": 0, "magnetic_order": "none"}, "notes_on_the_results": {"notes": ["Its phonons live so long that scattering by electrons, which is left out, may well dominate. So the conductivity may be several times too high, and fall too fast with temperature.", "The conductivity would be 15% higher without four-phonon scattering, and 3% lower in the relaxation-time approximation.", "Our own correction for the longest sound waves, which phono3py's mesh samples poorly, gives 5% of the conductivity.", "A separate calculation of its harmonic spectrum, by frozen waves, found no imaginary mode at its own wavevectors."]}, "run_times": {"this_property": ["Drawing of randomly displaced supercells: 1 s on 4 vCPUs (AMD EPYC).", "r²SCAN single point, 112 runs: from 14 s (24 atoms, 60 k-points) to 79 s (40 atoms, 80 k-points) on 16 vCPUs, summing to 56 min.", "phono3py and FourPhonon, phonon Boltzmann transport with three-phonon scattering and randomly sampled four-phonon processes, after a fit of force constants to given forces (8 atoms, 1,573 three-phonon q-points): 4.5 min on 16 vCPUs (AMD EPYC).", "Together these used 16 vCPU-hours."]}}